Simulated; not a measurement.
{"formula": "Ti5Si3C", "space_group": "P6_3/mcm", "property": "electron–phonon coupling and superconductivity", "method": {"name": "Harmonic phonons and their coupling to the electrons by linear response in r²SCAN, without spin–orbit coupling, and then the isotropic Eliashberg equations, with an assumed μ* of 0.13, the conventional value (arXiv:cond-mat/9604124), which we take at the phonons' root mean square energy", "program": "dft", "known_error": "In our tests on 39 superconductors it gave 0.3 to 5.5 times the measured transition temperature, and typically 1.3 times, on 20 its λ was typically 1.5 times the value inferred from experiment, and a few metals that hardly superconduct, or don't, got transitions of up to 12 K."}, "notes": ["The mesh of phonons stands for a supercell 15 Å wide. The electrons' smearing of 0.4 eV, with which the phonons were calculated, can hide a weak charge-density wave. For the sums over the Fermi surface, the phonons and their coupling were interpolated onto a much denser mesh.", "Our own script gets the gap at 0 K, which is Δ and not 2Δ, from the isotropic transition by Mitrović's fit, the coherence length from that gap, and the penetration depth from λ and the plasma energy, as means over directions for a crystal without defects."], "caution": "Some of these results are doubtful; see the notes after them.", "values": {"electron_phonon_coupling_lambda": 0.61, "lambda_by_the_element_that_moves": {"Ti": 0.32, "Si": 0.26, "C": 0.03}, "three_lowest_branches_share_of_lambda_percent": 43, "most_strongly_coupled_share_of_the_zone_that_gives_half_of_lambda_percent": 44, "superconducting_temperature_K": 3.0, "superconducting_temperature_at_other_mu_star_K": {"0.10": 4.5, "0.16": 1.9}, "superconducting_temperature_anisotropic_K": 3.3, "superconducting_temperature_by_mcmillans_formula_K": 3.6, "superconducting_temperature_by_allen_and_dynes_formula_K": 3.7, "superconducting_gap_meV": 0.47, "gap_spread_percent": 50, "london_penetration_depth_nm": 79, "coherence_length_nm": 87, "sommerfeld_coefficient_with_phonon_enhancement_mJ_per_K2_per_mol_of_formula_units": 19, "states_of_both_spins_at_fermi_level_per_eV_per_atom": 0.55, "plasma_energy_eV": 3.2, "root_mean_square_fermi_speed_1e6_m_per_s": 0.31, "coupling_weighted_logarithmic_mean_phonon_energy_meV": 19, "coupling_weighted_root_mean_square_phonon_energy_meV": 27, "lambda_times_mean_square_phonon_energy_meV2": 450, "phonon_energy_below_which_half_of_lambda_lies_meV": 17, "highest_phonon_energy_meV": 86}, "structure": {"cell": {"a": 7.448, "c": 5.16}, "sites": [["Ti", "4d", "1/3", "2/3", 0], ["Ti", "6g", 0.2312, 0, 0.25], ["Si", "6g", 0.5932, 0, 0.25], ["C", "2b", 0, 0, 0]], "relaxed_in": "r²SCAN", "starting_structure": "a calculated one from the Materials Project"}, "ground_state": {"method": "r²SCAN", "program": "dft", "energy_above_hull_meV_per_atom": 0, "magnetic_order": "none"}, "notes_on_the_results": {"notes": ["The anisotropic transition temperature is from equations that let the gap vary over the Fermi surface, and follow the density of states away from the Fermi level. At a quarter of that temperature, the middle 90% of the states at the Fermi level have gaps of 0.37 to 0.61 meV, a spread of 50% of their mean.", "With an eighth of the points on the mesh for the Fermi surface, λ comes out 1% lower, and the transition 0.1 K lower. The full mesh's density of states is within 3% of the converged one. The phonons' own mesh wasn't refined. At q = (0, 0, 0.5) and q = (0.5, 0, 0.5) in the reciprocal axes of the cell that is given, where a distortion would double the primitive cell, the phonons are merely interpolated, so an instability there could be missed."]}, "run_times": {"this_property": ["r²SCAN single point, 2 runs (18 atoms): 10 s (45 k-points) and 57 s (490 k-points) on 4 vCPUs (Intel Xeon).", "r²SCAN relaxation (18 atoms, 175 k-points, 5 steps): 8 s on 16 vCPUs (Intel Xeon).", "r²SCAN DFPT electron–phonon coupling with its ground state, Boltzmann resistivity and Eliashberg equations (18 atoms, 96 k-points, 12-point q-mesh, 2,592-point fine k- and q-mesh): 25 min on 60 vCPUs (Intel Xeon).", "Together these used 25 vCPU-hours."]}}